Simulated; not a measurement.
{"formula": "CaAgF4", "space_group": "I4_1/a", "property": "Bader charges", "method": {"name": "r²SCAN, with Bader's analysis of the density", "program": "our DFT code", "known_error": "In our tests on over 100 crystals, our DFT code's and VASP's mean charges of an element differed by 0.01 e in the median, and by about 0.3 e at most, in perchlorates, where our DFT code's match a calculation with all the electrons."}, "notes": ["A Bader charge is not an oxidation state: in a salt it's usually smaller, and in an alloy it also counts how the atoms share the space.", "Our own script averages the atoms' charges, and gives any maximum of the density on a bond between two like atoms of a non-metal or metalloid to those atoms.", "The remaining notes are on the crystal's structure and ground state.", "r²SCAN can choose the wrong magnetic order, or give one to a crystal that really has none."], "caution": "The crystal's structure or ground state is in some doubt; see the notes after the results.", "values": {"mean_charges_e": {"Ag": 1.24, "Ca": 1.7, "F": -0.74}, "mean_basin_volumes_Å3": {"Ag": 16.9, "Ca": 11.2, "F": 13.3}}, "structure": {"origin_choice": 2, "cell": {"a": 5.746, "c": 9.853}, "sites": [["Ag", "4a", 0, 0.25, 0.125], ["Ca", "4b", 0, 0.25, 0.625], ["F", "16f", 0.1497, 0.073, 0.8292]], "relaxed_in": "r²SCAN", "starting_structure": "a calculated one from the Alexandria database"}, "ground_state": {"method": "r²SCAN", "program": "our DFT code", "energy_above_hull_meV_per_atom": 86, "magnetic_order": "antiferromagnetic"}, "notes_on_the_results": {"notes": ["The remaining notes are on the crystal's structure and ground state.", "The crystal lies 86 meV per atom above another structure of this formula, one built by analogy with a form of CaCuF₄, in space group I4/mcm.", "Without a U, the gap in r²SCAN of a compound with moments on an open d shell can be several times too narrow."]}, "run_times": {"this_property": ["Our DFT code, r²SCAN single point with Bader charges (12 atoms, 245 k-points, spin-polarised): 66 s on 4 vCPUs (Intel Xeon)."]}}